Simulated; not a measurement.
{"formula": "Ba3Pd2Zn3", "space_group": "Cmcm", "property": "optical response and colour of a metal", "method": {"name": "r²SCAN", "program": "dft", "known_error": "In our tests on 21 metals, its reflectance near 633 nm missed the measured one by 4 percentage points in the median, but by 19 to 28 in copper, TiN and AuAl₂, and in an earlier test by 38 in VN."}, "notes": ["The spectrum is that of independent particles, without local fields or spin–orbit coupling. The free electrons' damping isn't calculated, but taken as 0.1 eV. The transitions between bands are smeared by 0.1 eV, and their lifetimes, which would smooth peaks and dips, are left out.", "A reflectance is a flat surface's at normal incidence, and the colour is that of its mirror reflection in daylight. They and ε are means over polarisations. The film is free-standing and has that mean ε, and the sunlight is AM1.5G. The sphere is far smaller than the wavelength, and a value for a range is a mean over photon energy.", "The lowest plasmon is taken as the first energy at which ε₁ rises through zero with an ε₂ under 2, or under 5 if that zero is sharp. The strongest peak of energy loss can lie far higher."], "values": {"unscreened_plasma_energy_of_free_electrons_eV": 2.56, "least_unscreened_plasma_energy_over_polarisations_eV": 1.89, "polarisation_of_plasmon_and_onset": "along a", "lowest_plasmon_eV": 6.86, "interband_onset_eV": null, "reflectance_percent": {"450 nm": 51, "550 nm": 55, "633 nm": 58, "650 nm": 59}, "permittivity_at_633_nm": {"ε1": -6.3, "ε2": 12}, "interband_ε2": {"0.5 eV": 72, "0.75 eV": 42, "1 eV": 32, "1.25 eV": 27, "1.5 eV": 20, "2 eV": 12, "3 eV": 7.4, "5 eV": 3.1}, "plasmonic_quality_−ε1/ε2_at_633_nm": 0.51, "colour_CIELAB": {"L*": 79, "a*": -1, "b*": 4, "C*": 4}, "sunlight_absorbed_by_an_opaque_piece_percent": 40, "daylight_through_a_10_nm_film_percent": 35, "width_of_hyperbolic_range_eV": 0.0, "absorption_of_a_small_sphere_in_water_um2_per_um3": {"400 to 700 nm": 27, "700 to 1350 nm": 6.1}, "mean_interband_ε2_from_800_to_2500_nm": 35}, "structure": {"cell": {"a": 4.453, "b": 11.946, "c": 16.611}, "sites": [["Ba", "4c", 0, 0.1458, 0.25], ["Ba", "8f", 0, 0.4388, 0.1022], ["Pd", "8f", 0, 0.269, 0.6091], ["Zn", "4c", 0, 0.8427, 0.25], ["Zn", "8f", 0, 0.1764, 0.0357]], "relaxed_in": "r²SCAN", "starting_structure": "a calculated one from the Alexandria database"}, "ground_state": {"method": "r²SCAN", "program": "dft", "energy_above_hull_meV_per_atom": 22, "magnetic_order": "none"}, "notes_on_the_results": {"notes": ["The free electrons' plasma energy is 2.56 eV (3.1 along a, 1.9 along b and 2.5 along c). The plasmon is given for light polarised along a, where the crystal conducts best. With the transitions between bands, the lowest plasmon lies at 6.86 eV, where that polarisation's ε₁ rises through zero and ε₂, with the free electrons' part, is 1.9. By axis, the lowest plasmons are: 6.86 eV along a, none under 8 eV (a zero at 0.13 eV is too damped) along b and 6.79 eV along c.", "For light polarised along a, the ε₂ of the transitions between bands is already over 1 at 0.3 eV, the lowest energy that is looked at, so no onset is given. A clear window, in which it stays under 1 just above the plasmon, is looked for only where the plasmon lies under 5 eV.", "At 633 nm, by axis, ε is −9.9 + 15i along a, −2.8 + 11i along b and −6.3 + 11i along c. Depending on the polarisation, it reflects 65% along a, 50% along b and 59% along c, a contrast of 15 points.", "The absorption of a small sphere of it in water has no strong, clear peak between 0.5 and 5 eV, but rises to 107 μm² per μm³ by 5 eV. The sphere's plasmon needs ε₁ near −3.5 and a small ε₂.", "From 7.50 eV to 7.90 eV, ε₁ is negative for one polarisation and positive for another, and that is the widest of several such stretches. But to count as hyperbolic it has to be larger in size than ε₂ in both, and no such range is 0.05 eV wide. Within that stretch it comes nearest at 7.78 eV, where ε is −0.19 + 2.3i along a, −0.11 + 2.2i along b and 0.19 + 2.2i along c."]}, "run_times": {"this_property": ["r²SCAN single point with independent-particle optics (16 atoms, 180 k-points, 275 bands, k·p interpolation between the k-points): 98 s on 16 vCPUs (AMD EPYC)."]}}